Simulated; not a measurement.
{"formula": "Ba2SnS3F2", "space_group": "Pnma", "property": "Bader charges", "method": {"name": "r²SCAN, with Bader's analysis of the density", "program": "our DFT code", "known_error": "In our tests on over 100 crystals, our DFT code's and VASP's mean charges of an element differed by 0.01 e in the median, and by about 0.3 e at most, in perchlorates, where our DFT code's match a calculation with all the electrons."}, "notes": ["Sites are numbered by element in the order of the structure's list, and are given only where an element's atoms differ by 0.05 e or more.", "A Bader charge is not an oxidation state: in a salt it's usually smaller, and in an alloy it also counts how the atoms share the space.", "Our own script averages the atoms' charges, and gives any maximum of the density on a bond between two like atoms of a non-metal or metalloid to those atoms.", "The values leave out spin–orbit coupling.", "The remaining notes are on the crystal's structure and ground state.", "The gap in r²SCAN is typically 20 to 30% too narrow, by our tests."], "structure": {"cell": {"a": 6.255, "b": 19.333, "c": 6.361}, "sites": [["Ba", "8d", 0.247, 0.076, -0.0025], ["Sn", "4c", 0.3431, 0.25, 0.5838], ["S", "4c", 0.2368, 0.25, 0.9584], ["S", "8d", 0.2568, 0.6373, -0.0159], ["F", "8d", 0.0009, 0.4993, 0.2528]], "relaxed_in": "r²SCAN", "starting_structure": "a measured one from the Crystallography Open Database"}, "values": {"mean_charges_e": {"Ba": 1.63, "Sn": 1.59, "S": -1.05, "F": -0.86}, "charges_of_unlike_sites_e": {"S1": -0.99, "S2": -1.08}, "mean_basin_volumes_Å3": {"Ba": 24.7, "Sn": 18.1, "S": 31.8, "F": 14.8}}, "ground_state": {"method": "r²SCAN", "program": "our DFT code", "energy_above_hull_meV_per_atom": 0, "magnetic_order": "none"}, "run_times": {"this_property": ["Our DFT code, r²SCAN single point with Bader charges (32 atoms, 50 k-points): 21 s on 16 vCPUs (AMD EPYC)."]}}